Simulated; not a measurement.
{"formula": "NaBeN", "space_group": "Cmce", "property": "relaxed structure and formation energy", "method": {"name": "r²SCAN", "program": "dft", "known_error": "On compounds other than oxides and halides in our tests, it missed measured formation enthalpies by 0.06 eV per atom and volumes by 1.6% on average. Its competing phases and elements may have used any of our builds. Put on one zero, their energies agreed within 0.13 meV per atom in nine of ten, but about one magnetic run in fifty ended in another state."}, "notes": ["The hull is built from a list of measured and predicted phases of these elements, in the same method. Most of those were relaxed by a learned potential and then loosely by DFT, which in a few left the potential's cell as it was.", "The formation energy is relative to bcc Na, hcp Be and N₂ molecules.", "The gap in r²SCAN is typically 20 to 30% too narrow, by our tests."], "values": {"formation_energy_eV_per_atom": -0.746, "energy_above_hull_meV_per_atom": 0, "cohesive_energy_eV_per_atom": 3.97, "band_gap_eV": 1.71, "gap_is_direct": false, "least_direct_gap_eV": 1.78, "density_g_per_cm3": 2.36, "volume_Å3_per_atom": 10.79, "magnetic_order": "none", "dimensions_of_bonding": 3, "is_polar": false, "nearest_neighbours_Å": {"Be–N": 1.64, "Na–N": 2.54}, "neighbours": {"Na": "6 N (2 at 2.54, 2 at 2.55 and 2 at 2.94 Å), 6 Be (4 at 2.63 and 2 at 2.83 Å) and 1 Na at 2.85 Å", "Be": "3 N (1 at 1.64 and 2 at 1.68 Å) [BeN₃ trigonal plane]", "N": "3 Be (1 at 1.64 and 2 at 1.68 Å) and 6 Na (2 at 2.54, 2 at 2.55 and 2 at 2.94 Å)"}, "shortest_distances_of_other_pairs_Å": {"Be–Be": 2.08}, "lowest_mixture_of_other_formulas": [{"formula": "Be3N2", "space_group": "Ia-3", "share_of_atoms": 0.556, "formation_energy_eV_per_atom": -1.219, "structure_is_from": "the Materials Project"}, {"formula": "Na", "share_of_atoms": 0.278}, {"formula": "NaN2", "space_group": "P4/mmm", "share_of_atoms": 0.167, "formation_energy_eV_per_atom": -0.142, "structure_is_from": "OQMD"}], "energy_above_that_mixture_meV_per_atom": -46}, "structure": {"cell": {"a": 8.116, "b": 5.638, "c": 5.657}, "sites": [["Na", "8d", 0.1756, 0, 0], ["Be", "8f", 0, 0.1299, 0.3695], ["N", "8f", 0, 0.1656, 0.6636]], "relaxed_in": "r²SCAN", "before_relaxation": {"source": "a calculated one, made by putting other elements into a structure from the Materials Project or the Crystallography Open Database and relaxing it with the learned potential PET-OMat", "space_group": "P2_1/c", "cell": {"a": 4.876, "b": 5.659, "c": 5.705, "beta": 121.75}, "sites": [["Na", "4e", 0.1496, 0.0154, 0.3396], ["Be", "4e", 0.4829, 0.6301, 0.6232], ["N", "4e", 0.4639, 0.6639, 0.3202]]}}, "notes_on_the_results": {"notes": ["DFT reaches this structure both by itself and after a learned potential has taken the relaxation's first steps. No distortion of lower symmetry was looked for, except any that an order of spins or orbitals brings, so the crystal may be unstable against one.", "The crystal's relaxation began in space group P2_1/c with 12 atoms in the primitive cell, and ended within 0.03 Å of the higher symmetry of space group Cmce.", "Through its 6 N, Na shares a face with 1 Na, edges with 5 Na and 6 Be, and corners with 16 Na (Na–N–Na 103 to 149°) and 6 Be. Through its 3 N, Be shares edges with 6 Na and 1 Be, and corners with 6 Na and 4 Be (Be–N–Be 141 to 142°).", "The strongest bonds, judged by their lengths, form a three-dimensional network, which would be layers without the Na–N bonds of 2.94 Å or more.", "Another structure of this formula, one built by analogy with a form of LiBeN, in space group P2_1/c, lies 1 meV per atom above the crystal, which counts as a tie, and has nearly the same volume.", "No moments survive from a start with parallel spins.", "The band gap is indirect, from a point near k = (0.91, 0.08, 0.06) to Γ. The least direct gap lies at Γ. Here k is in the reciprocal axes of the conventional cell."]}, "run_times": {"relaxation_and_ground_state": ["r²SCAN single point (12 atoms, 72 k-points, spin-polarised): 6 s on 4 vCPUs (AMD EPYC 9R45).", "r²SCAN single point (12 atoms, 72 k-points, spin-polarised): 5 s on 16 vCPUs (Intel Xeon).", "r²SCAN relaxation, 6 runs (12 atoms): from 7 s (48 k-points, 5 steps) to 20 s (72 k-points, 8 steps) on 4 vCPUs (Intel Xeon), summing to 78 s.", "r²SCAN single point with band energies, 3 runs (12 atoms, 72 k-points): from 3 s (bands at 17 k-points) to 12 s (bands at 163 k-points) on 4 vCPUs, summing to 21 s.", "Together these used 8.3 vCPU-minutes."]}}